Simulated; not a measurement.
{"material": "amorphous SiO₂/largely crystalline HfO₂ with an oxide layer of 50% Al and 50% Bi", "family": "dipole layers between amorphous silica and largely crystalline hafnia", "design": {"dopant": "Bi", "codopant": "Al", "share": 50}, "added_cations_1e14_per_cm2": {"Al": 3.63, "Bi": 3.63}, "method": "Learned potentials made this structure. NEP89 quenched the two films, and PET-MAD relaxed them, and then, with every mass set to 25 u, melted the middle of the stack at 5000 K, held it at 3200 K for 4.5 ps, cooled it to 1400 K in 9 ps and then to 100 K, and relaxed it. r²SCAN at 500 eV (PAW, Γ point, dipole correction) then relaxed it for up to 12 steps, towards 0.12 eV/Å. Atoms tagged 0 stayed where the potentials put them, and those tagged 2 moved as one body. The undoped stacks' and crystalline oxides' values were calculated beforehand in the DFT code, with the same PAW files. A threshold shift is the vacuum step of a blank, which is the same stack with a layer of HfO₂, less this stack's.", "check_against_measurements": "This method missed its check: for six elements, differences between mean shifts were 0.32 V off, where 0.25 was allowed and predicting no change gives 0.44. That supports a large change's direction, and not its size. The other quantities are unchecked. Measured with Al alone, in other stacks: +40 mV for each 10¹⁴/cm² (Suarez-Segovia et al., IEEE Electron Device Letters), and +0.12 V for 0.56 nm of its oxide (Zheng et al., IEEE Transactions on Electron Devices, 2022). No measured shift was compared for Bi.", "limits": "There is no silicon channel, gate metal or fixed charge, and the layer was put at the interface by hand. The potentials have no explicit long-range electrostatics. PET-MAD's energies favour large dipoles more than r²SCAN's do, so it probably exaggerates differences between layers. The slab's free faces can set its gap. The melt's height is fixed by an assumed volume for each oxide, which the added thickness mostly repeats.", "note": "This is one small glass. Its step scatters from glass to glass by 0.6 to 1.2 V, depending on the layer, so only the mean of many is a prediction. A state's shares are as the DFT code divides it among the atoms, and another division would give other shares.", "zero_of_the_shifts": "The blank only adds HfO₂ to HfO₂, which should shift nothing, yet its vacuum step lies 0.26 ± 0.05 V from that of the stack with no layer, for an unknown cause. So the zero of these shifts is unsure by about that much, and those from the blank were mostly more negative than the measured ones.", "threshold_shift_of_all_cells_V": {"mean": -0.333, "standard_error": 0.073, "cells": 126, "mean_from_the_stack_with_no_layer": -0.07}, "r2SCAN": {"vacuum_step_hafnia_less_silica_eV": -0.656, "slab_gap_eV": 3.487, "highest_filled_state_shares": {"O": 0.94, "Si": 0.02, "Hf": 0.01, "Bi": 0.0, "Al": 0.01}, "lowest_empty_state_shares": {"O": 0.43, "Si": 0.01, "Hf": 0.03, "Bi": 0.51, "Al": 0.01}, "threshold_shift_V": -0.928, "largest_force_left_eV_per_angstrom": 0.112, "dopants": {"Al": {"effective_coordination_number": 4.09, "oxygen_bond_angstrom": 1.792, "share_of_its_oxygens_on_Si": 0.21, "share_of_its_oxygens_on_Hf": 0.57}, "Bi": {"effective_coordination_number": 3.41, "oxygen_bond_angstrom": 2.197, "share_of_its_oxygens_on_Si": 0.31, "share_of_its_oxygens_on_Hf": 0.54}}, "Si_O_Si_bridges": 45, "oxygens_on_one_Si": 6, "O_O_bonds": 0}, "structure_from_the_learned_potentials": {"cell_angstrom": [10.5, 10.5, 29.0], "elements": "O O Si O O O O Si O O O Si O O O Si O Si Si O O O O O O O Si O Si Si O O O Si O O Si O Si O Si O O O O Si O O Si O Si O O O O Si O O Si O O Si Si O O Si Si O Si Si O O O Hf O Hf O Hf Hf Hf Hf Hf O O O O O Hf O O O O O O O Hf O Hf O Hf O Hf O O Hf O Hf O Hf O O O Hf O O O O Hf O O O O O Hf O Hf Hf O O O Hf O Hf O O O O Hf O Hf O O O O O O O O O Bi Al Al O Bi O O Al O O Al Bi Bi O O", "tags": "01110110011110011111010011011001010100000110011000001100011110110000110111122212122222121112121122212221112212111122212212121121121111112222212111111111111111111111", "positions_angstrom": [[8.967, 6.445, 8.217], [8.109, 3.48, 12.287], [1.55, 3.511, 12.151], [5.16, 6.494, 9.941], [9.405, 0.626, 8.103], [6.747, 4.426, 10.35], [9.306, 4.837, 10.357], [9.169, 3.607, 6.348], [5.308, 5.463, 5.389], [8.38, 2.684, 14.667], [7.417, 8.994, 12.358], [7.777, 7.481, 11.912], [2.477, 0.504, 11.802], [7.286, 8.563, 7.98], [1.901, 3.538, 7.63], [0.883, 0.774, 11.719], [8.863, 10.414, 10.717], [2.045, 4.325, 9.058], [9.428, 1.01, 9.655], [2.754, 9.466, 9.713], [4.008, 9.13, 7.47], [3.621, 4.693, 9.124], [6.119, 5.39, 7.822], [0.86, 5.498, 8.89], [4.691, 9.984, 11.368], [7.571, 0.955, 12.974], [3.455, 10.267, 8.465], [8.589, 2.378, 9.929], [3.136, 9.589, 11.321], [6.698, 5.622, 6.27], [3.082, 10.198, 5.308], [0.472, 1.062, 10.159], [2.336, 0.606, 7.641], [7.599, 10.48, 11.706], [7.866, 4.524, 5.923], [0.652, 2.181, 12.485], [9.377, 0.523, 6.476], [7.292, 7.122, 5.914], [1.704, 3.716, 6.027], [3.676, 7.601, 5.174], [1.979, 0.696, 6.046], [0.24, 9.893, 12.313], [2.571, 8.317, 12.073], [3.804, 6.419, 7.354], [4.608, 0.813, 8.988], [4.554, 3.265, 12.469], [6.653, 0.668, 10.586], [8.884, 2.026, 6.024], [8.414, 7.812, 8.891], [9.402, 3.874, 7.933], [4.685, 5.792, 8.545], [0.396, 0.261, 5.898], [1.77, 3.633, 10.521], [2.985, 3.287, 12.975], [2.661, 4.949, 5.464], [9.754, 5.168, 8.838], [0.123, 4.007, 5.666], [6.633, 6.404, 12.259], [7.444, 2.513, 13.417], [4.705, 4.778, 11.94], [7.764, 7.441, 10.31], [7.172, 8.71, 6.347], [8.17, 3.723, 10.71], [4.634, 2.224, 11.232], [8.358, 9.813, 5.978], [4.127, 9.036, 5.853], [3.829, 6.07, 5.771], [2.122, 2.226, 5.47], [5.831, 5.557, 11.108], [5.088, 0.852, 10.546], [5.762, 9.239, 5.681], [9.826, 8.564, 9.231], [9.216, 5.481, 14.918], [7.313, 3.241, 18.525], [9.059, 4.561, 18.238], [3.783, 9.467, 22.291], [0.282, 5.586, 23.771], [2.03, 1.63, 23.395], [3.686, 8.553, 18.472], [7.279, 4.223, 22.301], [5.484, 5.949, 19.704], [2.032, 6.883, 23.399], [9.022, 5.633, 21.82], [7.284, 8.031, 23.826], [9.019, 0.382, 21.808], [0.281, 8.028, 23.822], [3.754, 9.748, 20.161], [0.281, 4.22, 22.297], [7.252, 9.745, 20.155], [2.028, 2.16, 18.19], [7.296, 1.755, 19.988], [5.534, 8.352, 22.01], [5.452, 4.642, 18.178], [2.03, 5.632, 21.816], [0.197, 7.051, 19.842], [0.329, 8.591, 18.403], [7.279, 2.778, 23.824], [7.281, 9.469, 22.292], [9.028, 3.106, 22.008], [9.024, 5.916, 19.665], [9.03, 8.353, 22.007], [0.28, 9.468, 22.293], [7.276, 0.336, 23.766], [0.246, 1.757, 19.933], [7.214, 8.602, 18.406], [3.76, 7.057, 19.95], [9.027, 1.632, 23.394], [5.529, 3.106, 22.01], [2.019, 0.691, 19.71], [5.532, 5.635, 21.818], [3.782, 1.754, 19.975], [5.288, 5.93, 15.486], [0.225, 3.206, 18.461], [2.022, 4.674, 18.032], [3.783, 0.333, 23.764], [2.033, 3.103, 22.005], [0.281, 2.776, 23.817], [9.007, 0.641, 19.69], [5.528, 0.383, 21.806], [3.782, 8.027, 23.822], [7.243, 4.527, 20.141], [2.031, 8.353, 22.007], [7.288, 7.046, 19.742], [5.533, 6.882, 23.404], [5.497, 9.781, 18.237], [3.79, 3.185, 18.504], [5.529, 1.629, 23.394], [9.072, 7.265, 17.802], [3.731, 4.51, 20.108], [0.273, 0.335, 23.764], [5.537, 0.663, 19.71], [8.993, 2.074, 18.14], [1.995, 5.951, 19.682], [8.96, 9.734, 18.221], [3.942, 3.575, 16.364], [0.288, 9.751, 20.125], [7.278, 5.586, 23.782], [9.03, 6.883, 23.403], [3.778, 2.775, 23.824], [3.781, 4.219, 22.298], [2.028, 0.38, 21.812], [2.047, 9.859, 18.198], [3.781, 5.585, 23.773], [3.772, 8.316, 16.215], [5.387, 7.278, 18.049], [6.926, 8.301, 16.286], [5.8, 2.904, 13.499], [2.006, 7.343, 18.165], [0.995, 6.915, 14.418], [2.048, 4.58, 15.876], [5.346, 7.458, 16.232], [10.292, 5.926, 13.571], [7.222, 3.936, 16.514], [8.965, 7.671, 15.701], [5.552, 2.133, 18.217], [0.363, 8.805, 16.308], [8.896, 3.922, 15.763], [0.753, 4.762, 12.748], [9.255, 7.063, 12.542], [5.534, 4.479, 16.349], [1.978, 8.698, 14.914], [0.426, 8.13, 11.069], [0.345, 4.501, 20.111], [0.146, 3.566, 16.325]]}, "structure_after_r2SCAN": {"cell_angstrom": [10.5, 10.5, 29.0], "elements": "O O Si O O O O Si O O O Si O O O Si O Si Si O O O O O O O Si O Si Si O O O Si O O Si O Si O Si O O O O Si O O Si O Si O O O O Si O O Si O O Si Si O O Si Si O Si Si O O O Hf O Hf O Hf Hf Hf Hf Hf O O O O O Hf O O O O O O O Hf O Hf O Hf O Hf O O Hf O Hf O Hf O O O Hf O O O O Hf O O O O O Hf O Hf Hf O O O Hf O Hf O O O O Hf O Hf O O O O O O O O O Bi Al Al O Bi O O Al O O Al Bi Bi O O", "tags": "01110110011110011111010011011001010100000110011000001100011110110000110111122212122222121112121122212221112212111122212212121121121111112222212111111111111111111111", "positions_angstrom": [[8.967, 6.445, 8.217], [8.048, 3.475, 12.278], [1.393, 3.58, 12.17], [5.088, 6.535, 9.93], [9.405, 0.626, 8.103], [6.67, 4.477, 10.385], [9.252, 4.853, 10.347], [9.169, 3.607, 6.348], [5.308, 5.463, 5.389], [8.068, 2.913, 14.763], [7.248, 9.094, 12.294], [7.611, 7.59, 11.822], [2.359, 0.548, 11.799], [7.286, 8.563, 7.98], [1.901, 3.538, 7.63], [0.773, 0.818, 11.716], [8.681, 10.476, 10.667], [2.034, 4.326, 9.067], [9.332, 1.056, 9.64], [2.742, 9.498, 9.72], [4.008, 9.13, 7.47], [3.615, 4.684, 9.118], [6.119, 5.39, 7.822], [0.86, 5.498, 8.89], [4.621, 10.107, 11.39], [7.622, 1.002, 13.098], [3.455, 10.267, 8.465], [8.502, 2.435, 9.868], [3.08, 9.661, 11.332], [6.698, 5.622, 6.27], [3.082, 10.198, 5.308], [0.361, 1.107, 10.169], [2.336, 0.606, 7.641], [7.509, 10.617, 11.763], [7.866, 4.524, 5.923], [0.528, 2.221, 12.49], [9.377, 0.523, 6.476], [7.292, 7.122, 5.914], [1.704, 3.716, 6.027], [3.676, 7.601, 5.174], [1.979, 0.696, 6.046], [0.102, 9.933, 12.287], [2.521, 8.413, 12.12], [3.804, 6.419, 7.354], [4.608, 0.813, 8.988], [4.382, 3.319, 12.407], [6.538, 0.995, 10.809], [8.884, 2.026, 6.024], [8.414, 7.812, 8.891], [9.402, 3.874, 7.933], [4.685, 5.792, 8.545], [0.396, 0.261, 5.898], [1.677, 3.698, 10.543], [2.836, 3.382, 12.968], [2.661, 4.949, 5.464], [9.754, 5.168, 8.838], [0.123, 4.007, 5.666], [6.495, 6.512, 12.246], [7.314, 2.58, 13.437], [4.592, 4.844, 11.936], [7.616, 7.47, 10.237], [7.172, 8.71, 6.347], [8.094, 3.754, 10.707], [4.351, 2.34, 11.118], [8.358, 9.813, 5.978], [4.127, 9.036, 5.853], [3.829, 6.07, 5.771], [2.122, 2.226, 5.47], [5.733, 5.608, 11.119], [4.982, 0.98, 10.566], [5.762, 9.239, 5.681], [9.795, 8.555, 9.323], [8.825, 5.734, 14.82], [6.656, 3.508, 18.277], [8.466, 4.873, 17.784], [3.136, 9.788, 22.046], [-0.365, 5.907, 23.526], [1.384, 1.952, 23.149], [3.045, 8.849, 18.221], [6.632, 4.544, 22.056], [4.842, 6.26, 19.472], [1.385, 7.204, 23.154], [8.375, 5.954, 21.574], [6.637, 8.352, 23.581], [8.372, 0.704, 21.563], [-0.366, 8.35, 23.576], [3.099, 10.054, 19.906], [-0.366, 4.541, 22.051], [6.612, 10.044, 19.905], [1.419, 2.432, 17.98], [6.658, 2.049, 19.744], [4.887, 8.674, 21.765], [4.82, 4.931, 17.965], [1.383, 5.953, 21.57], [-0.469, 7.349, 19.582], [-0.321, 8.877, 18.152], [6.632, 3.099, 23.578], [6.634, 9.79, 22.046], [8.381, 3.428, 21.762], [8.387, 6.186, 19.348], [8.384, 8.674, 21.762], [-0.367, 9.789, 22.047], [6.629, 0.657, 23.52], [-0.378, 2.047, 19.713], [6.586, 8.891, 18.162], [3.122, 7.37, 19.707], [8.38, 1.954, 23.148], [4.883, 3.428, 21.764], [1.389, 0.966, 19.466], [4.886, 5.956, 21.572], [3.155, 2.053, 19.765], [4.614, 6.206, 15.28], [-0.354, 3.482, 18.246], [1.482, 4.957, 17.88], [3.136, 0.654, 23.519], [1.386, 3.425, 21.759], [-0.365, 3.097, 23.571], [8.378, 0.94, 19.45], [4.882, 0.705, 21.56], [3.135, 8.349, 23.576], [6.673, 4.82, 19.857], [1.385, 8.674, 21.762], [6.662, 7.337, 19.497], [4.886, 7.203, 23.159], [4.86, 10.069, 17.996], [3.162, 3.481, 18.318], [4.882, 1.95, 23.149], [8.404, 7.561, 17.547], [3.123, 4.825, 19.904], [-0.374, 0.657, 23.519], [4.9, 0.949, 19.468], [8.379, 2.396, 17.924], [1.36, 6.274, 19.46], [8.324, 10.041, 17.97], [3.34, 3.828, 16.172], [-0.352, 10.049, 19.874], [6.631, 5.907, 23.536], [8.383, 7.205, 23.158], [3.131, 3.097, 23.578], [3.134, 4.541, 22.053], [1.381, 0.702, 21.566], [1.392, 10.143, 17.928], [3.134, 5.907, 23.528], [3.17, 8.62, 16.013], [4.756, 7.564, 17.818], [6.303, 8.566, 16.049], [5.651, 2.866, 13.354], [1.362, 7.626, 17.921], [0.677, 7.156, 14.162], [1.534, 4.921, 15.712], [4.723, 7.74, 16.008], [9.992, 6.021, 13.51], [6.564, 4.222, 16.268], [8.336, 7.938, 15.422], [4.92, 2.414, 17.984], [-0.296, 8.977, 16.042], [8.39, 4.274, 15.824], [0.546, 4.807, 12.799], [9.091, 7.157, 12.403], [4.902, 4.764, 16.142], [1.423, 9.017, 14.725], [0.399, 8.105, 11.135], [-0.352, 4.819, 19.844], [-0.279, 3.839, 16.167]]}, "run_times": ["melt and quench of 2 cells with the learned potential PET-MAD, 64 runs (164 atoms): 3,528 to 5,524 s each on 4 vCPUs (AMD EPYC).", "r²SCAN relaxation, 128 runs (164 atoms): 132 to 892 s each on 16 vCPUs (AMD EPYC, Intel Xeon).", "HSE06 single point, 4 runs (164 atoms): 434 to 742 s each on 16 vCPUs (AMD EPYC, Intel Xeon)."]}